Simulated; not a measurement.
{"formula": "Nb2CSe2", "space_group": "P-3m1", "property": "band gap", "method": {"name": "HSE06, without phonons or spin–orbit coupling", "program": "dft", "known_error": "In our tests HSE06 closed several narrow gaps, of up to 0.3 eV, and an optical one of 0.75 eV. A zero can also be false where the real crystal has a lower symmetry."}, "notes": ["The calculation keeps the crystal's symmetry, so it could miss a gap that needs orbitals or charges to order, or atoms to pair."], "values": {"band_gap_eV": 0.0}, "structure": {"cell": {"a": 3.323, "c": 9.082}, "sites": [["Nb", "2d", "1/3", "2/3", 0.1279], ["C", "1a", 0, 0, 0], ["Se", "2d", "1/3", "2/3", 0.6754]], "relaxed_in": "r²SCAN+rVV10", "starting_structure": "a calculated one from the Open Quantum Materials Database"}, "ground_state": {"method": "r²SCAN+rVV10", "program": "dft", "energy_above_hull_meV_per_atom": 9, "band_gap_eV": 0.0, "magnetic_order": "none"}, "notes_on_the_results": {"notes": ["The remaining notes are on the crystal's structure and ground state.", "The crystal lies 9 meV per atom above another structure of this formula, one from our own calculations in space group P3m1."]}, "run_times": {"this_property": ["HSE06 single point with band energies (5 atoms, 192 k-points, bands at 7 k-points): 49 s on 16 vCPUs (AMD EPYC).", "HSE06 single point (5 atoms, 192 k-points): 15 s on 16 vCPUs (AMD EPYC).", "Together these used 17 vCPU-minutes."]}}